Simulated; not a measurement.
{"formula": "La5Ti4O15", "space_group": "P2_1/c", "property": "lattice thermal conductivity", "of": {"temperature_K": 300}, "method": {"name": "harmonic phonons by finite displacements in r²SCAN+U", "program": "Our DFT code for the forces and phonopy 4.13 for the interpolation, with our own scripts for the force constants and sums", "known_error": "In our tests of r²SCAN, 11 of 136 crystals with a measured structure had an imaginary mode, and in 7 crystals whose lowest mode was at 20i to 73i cm⁻¹, VASP's lay within 9 cm⁻¹ of it."}, "notes": ["Wavevectors q are in the reciprocal axes of the conventional cell.", "The remaining notes are on the crystal's structure and ground state.", "A real form can lie above another if it is made at high pressure or temperature. DFT can also misrank two forms, as r²SCAN puts rutile above anatase, and hcp Co above bcc.", "r²SCAN+U can choose the wrong magnetic order, or give one to a crystal that really has none.", "A U can give moments to a compound with one d electron that really has none, as it does the metal SrVO₃, and VO₂, whose ions really pair."], "caution": "Some of these results are doubtful; see the notes after them.", "values": {"conductivity_W_per_m_K": null}, "structure": {"cell": {"a": 9.61, "b": 5.522, "c": 22.304, "beta": 90.04}, "sites": [["La", "4e", 0.071, 0.2466, 0.2897], ["La", "4e", 0.0865, 0.2469, 0.6089], ["La", "4e", 0.2501, 0.7402, 0.4975], ["La", "4e", 0.4045, 0.2453, 0.7172], ["La", "4e", 0.4182, 0.2458, 0.3918], ["Ti", "4e", 0.0825, 0.249, 0.4485], ["Ti", "4e", 0.2504, 0.7457, 0.342], ["Ti", "4e", 0.2532, 0.7461, 0.6581], ["Ti", "4e", 0.4177, 0.2484, 0.051], ["O", "2a", 0, 0, 0], ["O", "2b", 0.5, 0, 0], ["O", "2c", 0, 0, 0.5], ["O", "2d", 0.5, 0, 0.5], ["O", "4e", 0.0774, 0.7073, 0.8025], ["O", "4e", 0.0855, 0.7188, 0.1024], ["O", "4e", 0.1429, 0.5432, 0.4032], ["O", "4e", 0.1571, 0.0066, 0.197], ["O", "4e", 0.1785, 0.0094, 0.6994], ["O", "4e", 0.1828, 0.032, 0.3958], ["O", "4e", 0.2508, 0.2492, 0.4994], ["O", "4e", 0.3005, 0.0503, 0.8063], ["O", "4e", 0.3171, 0.5173, 0.5933], ["O", "4e", 0.3522, 0.0102, 0.6069], ["O", "4e", 0.369, 0.5329, 0.805], ["O", "4e", 0.4036, 0.7052, 0.4035], ["O", "4e", 0.4259, 0.6922, 0.696]], "relaxed_in": "r²SCAN+U (U = 1.4 eV on Ti)", "starting_structure": "a measured one from the Crystallography Open Database"}, "ground_state": {"method": "r²SCAN+U", "program": "our DFT code", "energy_above_hull_meV_per_atom": 43, "magnetic_order": "ferromagnetic", "kind_of_order_is_decided_in_this_method": false}, "notes_on_the_results": {"notes": ["No conductivity was calculated, since the Boltzmann equation needs every phonon to be real.", "With so small a gap the electrons are smeared by 0.15 eV, as a metal's are, which can put some of them across it.", "There are imaginary modes at 8 of the 8 wavevectors that were calculated. The lowest calculated mode is 755i cm⁻¹ at q = (0, 1/2, 0). It has 93% of its kinetic energy on O. O moves furthest. So the crystal, as calculated, would distort at 0 K.", "With a Hubbard U, so large an imaginary mode probably means that the electrons' calculated state is itself unstable, or nearly so, to an order of charges or orbitals that its cell or symmetry leaves out. It then doesn't show that the real crystal distorts. So none of its frequencies counts as a value.", "The remaining notes are on the crystal's structure and ground state.", "The crystal's relaxation began in space group P-3c1 with 48 atoms in the primitive cell, and didn't keep that symmetry.", "Another structure of this formula, one built by analogy with a form of BaLa₄Ti₄O₁₅, in space group P2_1/c too but with its atoms arranged differently, lies 37 meV per atom below the crystal."]}, "run_times": {"this_property": ["Our DFT code, r²SCAN+U single point (96 atoms, 48 k-points, spin-polarised): 5.5 min on 16 vCPUs (AMD EPYC).", "Our DFT code, r²SCAN+U single point, 531 runs (spin-polarised): from 7.0 min (96 atoms, 48 k-points) to 50 min (192 atoms, 24 k-points) on 32 vCPUs, summing to 158 h.", "Our DFT code, r²SCAN+U single point, 129 runs (192 atoms, 24 k-points, spin-polarised): 13 to 34 min each on 32 vCPUs, summing to 46 h.", "phonopy, phonon spectrum and thermal properties from given force constants (96 atoms): 15 s on 4 vCPUs (AMD EPYC).", "phonopy, phonon density of states from given force constants (96 atoms): 4 s on 4 vCPUs (AMD EPYC).", "Together these used 6541 vCPU-hours."]}}